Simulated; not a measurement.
{"step": "Rh(CH2CHCCH2)* → Rh* + CH2CHCCH2*", "face": "Rh(111)", "about": "Part of a network of reactions for the thermal atomic layer deposition of Rh on itself. The slab was cut from the crystal at rev-vdW-DF2's lattice (a = 3.811 Å), and is 6.6 Å thick, with its lowest 50% of atoms held. In rev-vdW-DF2's tests of this slab with Cl, CO and an adatom, a finer k-mesh than the energies' moved an energy of adsorption by up to 0.01 eV (0.6%), a wider cell (where the site was the same) by 0.04 eV (2.1%), and more held layers by 0.06 eV (3.0%), where the percentages are of those energies' mean size. The clean slab has no moment in rev-vdW-DF2, but r²SCAN+rVV10 has a magnetic state that is 3 meV an atom lower, which isn't used.", "method": "Plane-wave PAW DFT in our DFT code. rev-vdW-DF2 made the structures and vibrations, from starts that learned potentials proposed, and r²SCAN+rVV10, optB88-vdW and RPBE are single points on those structures. optB88-vdW is close kin to rev-vdW-DF2, so their agreement shows little, and RPBE has no dispersion, so it binds large fragments too weakly. A star marks what is adsorbed. Each fragment is alone in its cell on a clean face, where a film that grows is crowded and rough. Energies are electronic, with no zero-point energy unless they say so. The slab is Rh64, with its lowest 32 atoms held, in a cell of 1.01 nm² by 22.5 Å, with a dipole correction. Its k-mesh is 2×2 shifted for structures and 3×3 shifted for energies, which are extrapolated from a Gaussian smearing of 0.2 eV. Each energy had a search for lower electronic states. rev-vdW-DF2's also tested for a magnet, and the other methods have spin only where it found one. Wavenumbers are with the slab held still, so by the reduced mass the stretch of a bond to one of its atoms is too low, by up to about half where that atom is much the lighter. Reactants and products are each at their lowest found, and apart, from runs that aren't among those timed here. Atoms count as bonded within 1.22 times the sum of their covalent radii plus 0.1 Å, and hollows of different stacking aren't told apart.", "search": "The learned potential PET-MAD began 32 scans, and refined the lowest, which it also tried at 24 other places. Another learned potential climbed from 32 copies of the lowest tops. DFT tried 4 of the lowest paths, and a lower one may exist. Moves between sites and conformers are taken to be faster than the step. One calculator jumped between all these structures, which is the likely cause of any warning on its trajectory's energy.", "known_errors": ["Against 15 barriers of small molecules on Ru, Rh, Ir and NiAl, derived from measurements (three are those of functionals that match molecular beams, one of them RPBE), the mean absolute error was 0.41 eV (46% of the mean size) in rev-vdW-DF2, 0.50 (55%) in r²SCAN+rVV10, 0.35 (39%) in optB88-vdW and 0.16 (18%) in RPBE. On average rev-vdW-DF2 put the 7 from the gas 0.56 eV (77%) too low, the 5 splittings on the surface 0.29 eV (31%) too low and the 3 recombinations 0.28 eV (22%) too high. In rev-vdW-DF2, 29 differences between them of over 0.2 eV (0.87 on average) were 58% off, and 86% had the right sign. So rev-vdW-DF2 missed our pass mark (0.2 eV and 25%, with differences under 50% off and 85% right in sign). RPBE met it. Trends between faces are barely tested. No measured case had a halogen, a precursor or a large ligand, or was on Mo or a silicide.", "In all 26 whole reactions that were checked against tabulated enthalpies (of metal halides, carbonyls and RuO₄), all four methods put the way from the gaseous precursor to the film too far uphill, by a mean 1.6 to 1.9 eV a molecule (47% to 57% of the mean size). Their spread doesn't show this error, and how it's shared among the steps is unknown.", "A random 162 steps were searched again on PET-MAD alone, about three times as hard and from another seed. In rev-vdW-DF2 its top was over 0.1 eV lower (about 14% of a typical barrier) in 24, and that much higher in 11. Only 10 of the lower ones were converged saddles that lead to the products, and those were at most 0.5 eV lower.", "As a test of the program alone, VASP made r²SCAN+rVV10 single points on the same structures for 1099 steps of smaller fragments without spin. Its barriers differed from our DFT code's by a mean 0.004 eV (0.6% of their mean size), and by at most 0.03."], "outcome": "The top is a saddle that was converged on DFT's forces, with a negative curvature along its mode. DFT relaxations from its two sides gave the structures before and after it. Those could stop at 0.05 eV/Å, so either may be a shelf and no true minimum.", "top_above_the_reactants_eV": {"rev-vdW-DF2": 0.34, "r²SCAN+rVV10": 0.35, "optB88-vdW": 0.33, "RPBE": 0.33, "range": "0.02 eV, 6% of their mean size (0.02 eV without RPBE)"}, "reaction_energy_eV": {"rev-vdW-DF2": 0.23, "r²SCAN+rVV10": 0.25, "optB88-vdW": 0.22, "RPBE": 0.15, "range": "0.10 eV, 47% of their mean size (0.03 eV without RPBE)", "signs": "agree"}, "rates": {"about": "By transition-state theory, at kT/h over the highest in free energy of the top and the two sides, with no tunnelling, diffusion or count of equivalent paths. Where two fragments meet, a constant is per site, and is to be multiplied by both coverages. The adsorbate's atoms vibrate harmonically on a rigid slab, with imaginary modes and those under 50 cm⁻¹ raised to that, which understates the entropy of what is loosely bound.", "°C": [200, 300, 400], "forward": {"rev-vdW-DF2_zero_point_change_to_the_top_eV": -0.01, "rev-vdW-DF2_prefactor_over_the_top_at_300_°C_per_s": "4.1e+12", "log10_rate_constant_per_s": {"rev-vdW-DF2": [9.1, 9.7, 10.2], "r²SCAN+rVV10": [9.0, 9.6, 10.1], "optB88-vdW": [9.2, 9.8, 10.2], "RPBE": [9.1, 9.8, 10.2], "range": [0.2, 0.2, 0.1], "range_without_RPBE": [0.2, 0.2, 0.1]}}, "backward": {"rev-vdW-DF2_zero_point_change_to_the_top_eV": -0.02, "rev-vdW-DF2_prefactor_over_the_top_at_300_°C_per_s": "3.3e+12", "log10_rate_constant_per_s": {"rev-vdW-DF2": [11.5, 11.7, 11.9], "r²SCAN+rVV10": [11.7, 11.8, 11.9], "optB88-vdW": [11.5, 11.7, 11.8], "RPBE": [10.7, 11.1, 11.3], "range": [1.0, 0.7, 0.6], "range_without_RPBE": [0.2, 0.1, 0.1]}}}, "in_rev-vdW-DF2": {"apart": {"Rh(CH2CHCCH2)*": "Rh to 3 Rh; C to 1 Rh (×3); C to 2 Rh", "Rh*": "Rh to 3 Rh", "CH2CHCCH2*": "C to 1 Rh (×3); C to 3 Rh"}, "along_the_path": {"before": {"eV_against_the_top_on_the_structures_mesh": -0.22, "parting_Rh1–C5_Å": 2.08, "bonded": "Rh to 3 Rh; C to 1 Rh (×4)"}, "top": {"eV_against_the_top_on_the_structures_mesh": 0.0, "parting_Rh1–C5_Å": 2.75, "bonded": "Rh to 3 Rh; C to 1 Rh (×3); C to 2 Rh"}, "after": {"eV_against_the_top_on_the_structures_mesh": -0.02, "parting_Rh1–C5_Å": 3.18, "bonded": "Rh to 3 Rh; C to 1 Rh (×3); C to 3 Rh"}}, "at_the_top": {"bonds_to_the_slab_Å": {"Rh1–Rh(s)": [2.48, 2.5, 2.53], "C2–Rh(s)": [2.12], "C5–Rh(s)": [2.02, 2.41], "C6–Rh(s)": [2.18], "C8–Rh(s)": [2.1]}, "own_bonds_Å": {"C2–C5": 1.45, "C5–C6": 1.44, "C6–C8": 1.47}, "bader_charge_e": -0.28, "bader_charges_e": {"Rh1": 0.04, "C2": -0.1, "C5": -0.2, "C6": -0.08, "C8": -0.11}, "work_function_eV": {"clean": 5.43, "with_it": 4.56}, "d_band_centre_of_the_bonded_atoms_when_clean_eV": -1.77, "largest_move_of_a_slab_atom_Å": 0.11, "wavenumbers_cm-1": "24 85 112 139 158 189 270 364 410 448 487 505 613 649 789 882 910 955 999 1078 1113 1190 1345 1375 1395 2857 2947 2954 3009 3025", "structure_Å": "Rh1 0.00 0.00 1.98; C2 2.48 -2.62 2.13; H3 1.52 -3.08 2.41; H4 3.31 -2.94 2.78; C5 2.45 -1.23 1.75; C6 3.46 -0.27 2.12; H7 4.27 -0.62 2.79; C8 3.16 1.17 2.11; H9 2.16 1.44 2.50; H10 3.94 1.79 2.56; Rh(s) -1.29 -0.81 0.03; Rh(s) 1.44 -0.79 0.06; Rh(s) 0.09 1.58 0.04; Rh(s) 2.80 -3.15 0.10; Rh(s) 4.16 -0.76 0.11; Rh(s) 2.84 1.60 0.07"}}, "doubts": ["Some of these results are doubtful; see the notes after them."], "notes_on_the_results": {"doubts": ["On a rigid slab the saddle has no imaginary mode, so its lowest one is left out of the rates."]}, "run_times": ["a search for a fragment's poses with the learned potential PET-MAD (74 atoms): 587 s on 16 vCPUs (AMD EPYC).", "a search for a step's saddles with the learned potential PET-MAD (74 atoms): 356 s on 16 vCPUs (AMD EPYC).", "rev-vdW-DF2 search for a saddle and its ends in our DFT code, with the learned potential PET-MAD choosing the steps, 2 runs (74 atoms): 325 to 992 s each on 16 vCPUs (AMD EPYC).", "rev-vdW-DF2 relaxation of a slab in our DFT code (64 atoms): 27 s on 16 vCPUs (AMD EPYC).", "rev-vdW-DF2 single point on a slab in our DFT code, with a search for lower electronic states, 3 runs (64 to 74 atoms): 21 to 574 s each on 16 vCPUs (AMD EPYC, Intel Xeon).", "r²SCAN+rVV10 single point on a slab in our DFT code, with a search for lower electronic states, 2 runs (64 to 74 atoms): 103 to 192 s each on 16 vCPUs (AMD EPYC).", "optB88-vdW single point on a slab in our DFT code, with a search for lower electronic states, 2 runs (64 to 74 atoms): 43 to 49 s each on 16 vCPUs (AMD EPYC).", "RPBE single point on a slab in our DFT code, with a search for lower electronic states, 2 runs (64 to 74 atoms): 26 to 56 s each on 16 vCPUs (AMD EPYC, Intel Xeon).", "searches for saddles and their ends with a learned potential, and not DFT (74 atoms): 5 s on one shared H100.", "rev-vdW-DF2 force constants of an adsorbate by finite differences in our DFT code, 2 runs (74 atoms): 420 to 441 s each on 16 vCPUs (AMD EPYC)."]}